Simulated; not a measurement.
{"formula": "Sn5TeS4", "space_group": "C2/m", "property": "electric field gradients and quadrupole couplings", "method": {"name": "r²SCAN+rVV10", "program": "dft", "known_error": "These runs use's own PAW data, which differ from the ground state's."}, "notes": ["The gradients are for atoms at rest. Vzz is the tensor's principal value of largest size. A coupling is the size of eQVzz/h, for the isotope's tabulated quadrupole moment Q (Stone, IAEA, INDC(NDS)-0833, 2021). A site's number counts its element's sites in the structure's order.", "Spin–orbit coupling is left out, which can move the gradients at and beside Sn and Te. In our tests it moved some heavy elements' by next to nothing, and Bi's in Bi₂Se₃ by over half."], "caution": "Some of these results are doubtful; see the notes after them.", "values": {"sites": {"Sn1": {"Vzz_1e21_V_per_m2": -1.81, "asymmetry": 0.17}, "Sn2": {"Vzz_1e21_V_per_m2": -1.54, "asymmetry": 0.03}, "Sn3": {"Vzz_1e21_V_per_m2": -1.83, "asymmetry": 0.1}, "Te": {"Vzz_1e21_V_per_m2": -11.3, "asymmetry": 0.42}, "S1": {"Vzz_1e21_V_per_m2": -2.76, "asymmetry": 0.69, "Vzz_axis": "towards a neighbouring Sn", "isotope": "33S", "quadrupole_coupling_size_MHz": 4.64, "highest_NQR_line_MHz": 2.5}, "S2": {"Vzz_1e21_V_per_m2": 2.1, "asymmetry": 0.43, "Vzz_axis": "at 14° to its shortest bond (to Sn)", "isotope": "33S", "quadrupole_coupling_size_MHz": 3.52, "highest_NQR_line_MHz": 1.81}}}, "structure": {"cell": {"a": 13.738, "b": 4.16, "c": 10.277, "beta": 119.19}, "sites": [["Sn", "2a", 0, 0, 0], ["Sn", "4i", 0.2042, 0, 0.813], ["Sn", "4i", 0.3915, 0, 0.6186], ["Te", "2c", 0, 0, 0.5], ["S", "4i", 0.2033, 0, 0.2788], ["S", "4i", 0.4175, 0, 0.1174]], "relaxed_in": "r²SCAN+rVV10", "starting_structure": "a calculated one from the Alexandria database"}, "ground_state": {"method": "r²SCAN+rVV10", "program": "dft", "energy_above_hull_meV_per_atom": 90, "magnetic_order": "none"}, "notes_on_the_results": {"notes": ["By Löwdin's projections in the DFT code, S1's p orbital along the axis of Vzz holds 1.58 electrons, and the two across it 1.51 each on average; S2's p orbital along the axis of Vzz holds 1.49 electrons, and the two across it 1.55 each on average. These counts move charge from anions to cations, so they compare only between sites with like neighbours, and to about 0.03 electron. In our tests an imbalance of under 0.2 electron followed the gradient poorly.", "At Sn1, Sn2, Sn3 and Te, a coarser mesh of k-points may change the gradient by up to a quarter, or by 0.04 × 10²¹ V/m² where it is small.", "The remaining notes are on the crystal's structure and ground state.", "The ground state's bands, in r²SCAN+rVV10, touch or overlap only slightly, and that functional can close a real gap."]}, "run_times": {"this_property": ["r²SCAN+rVV10 single point with electric field gradients (10 atoms, 1,701 k-points): 54 s on 16 vCPUs (Intel Xeon).", "r²SCAN+rVV10 single point with electric field gradients on a coarser k-mesh as a check (10 atoms, 735 k-points): 3.4 min on 4 vCPUs (Intel Xeon).", "r²SCAN+rVV10 single point (10 atoms, 144 k-points): 26 s on 4 vCPUs (AMD EPYC).", "Together these used 30 vCPU-minutes."]}}